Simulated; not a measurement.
{"pair": "Li–Ar", "atomic_numbers": [3, 18], "series": ["Short-range repulsion between Li and another atom", "Short-range repulsion between Ar and another atom"], "about": "The energy of two neutral atoms as they're pushed together, over that of the separate atoms in the same method. It sets how an ion scatters and slows in plasma etching, sputtering and implantation. Each value is that of the lowest electronic state found with the nuclei at rest. A real collision can be too fast to stay in that state, and can eject electrons, and in a solid the neighbours change the last few eV.", "method": "All-electron calculations in PySCF, spin-unrestricted, with scalar relativity (spin-free X2C), Gaussian nuclei, density fitting and no spin–orbit coupling. The basis is Dyall's uncontracted all-electron triple-zeta one, to which we added even-tempered diffuse functions, and d and f functions in its gaps. It has no counterpoise correction. Of the functionals, r²SCAN is the main one, and only ωB97M-V has a term for dispersion.", "search": "At each distance r²SCAN searched the spins and the numbers of filled σ, π, δ and φ orbitals, in the like double-zeta basis, with real orbitals and the symmetry C2v. It moved one electron at a time, tried the neighbouring distances' configurations and orbitals, and tried opposite spins on the two atoms. The other methods ranked up to twelve of its configurations within 2 eV of its lowest, in that basis. Its own lowest few and each of theirs were then run in the triple-zeta basis, where each method gives its lowest. They all start from r²SCAN's orbitals, so they can miss a state that it puts higher or lacks, as where Hartree–Fock would part the two spins further, or slide into another of the same symmetry. No solution's stability was tested, so one may be a saddle point, and too high. For each free atom, up to eight within 2 eV were run in every method. A d-block atom was also run from every high-spin filling of its s and d orbitals, and of their hybrids. Under about 100 eV, Hartree–Fock then made a like search of its own for the pair, and gives the lower of its two results. MP2 and CCSD(T) weren't run on that search's states.", "correlated_methods": "CCSD(T) is unrestricted MP2 in the triple-zeta basis, plus the difference between CCSD(T) and MP2 in the double-zeta one, without its highest empty orbitals. For the pair it's the lowest over the configurations that are lowest in r²SCAN, ωB97M-V or MP2. A run with an amplitude over 0.6 has broken down, and isn't counted, for the pair or for an atom. CCSD(T) also needs the same Hartree–Fock determinant in both bases. So under 100 eV it isn't given where a jump in the difference between their MP2 correlation energies suggests otherwise, as at about 0.2% of points. MP2 and CCSD(T) correlate all 21 electrons.", "formulas": "ZBL, Kr–C and Molière aren't calculations of this pair. They're the general screened Coulomb formulas that simulators of sputtering and implantation use, with the last two on Firsov's screening length, as in SDTrimSP's manual (Mutzke et al., report IPP 2019-02).", "numerical_checks": "A sample of 89 pairs was searched again, about twice as widely. Atoms with open d shells are the hardest to search, and there is one such atom in 39 of those pairs, and two in 14. Of the sample's 1845 distances, the second search was over 0.05 eV lower at 5 (at worst by 0.08 eV, for Mg–La at 2.2 Å, or 4% of its energy of 2.11 eV), and the first at 4 (at worst by 0.12 eV, for Br–Zr at 2 Å, or 7.1% of its energy of -1.67 eV). At 24 test geometries of 12 pairs, a much finer grid, exact integrals on the same density, and dropping fewer nearly dependent functions each moved r²SCAN's repulsion by at most 0.004 eV, and at most 0.7%.", "lab_check": "This sort of pair hasn't been checked against measurements, which we have only for pairs of noble gases. Pairs of noble gases missed our check against 26 curves of 14 pairs, which were fitted to the scattering of fast beams between 1954 and 1974, and mostly come from one review (Leonas, Sov. Phys. Usp. 15, 266 (1973)). At the middles of those curves, from 0.4 to 78 eV, r²SCAN's closest approach is off by a mean 5.4% (the mark was 5%, the signed mean is +3.7% and the worst 13%), CCSD(T)'s by 5.4% and the ZBL formula's by 9.7%. In its changes between pairs, of a mean 0.61 Å, r²SCAN is off by 21% (the mark was a third), with the right sign in 219 of the 222 over 0.1 Å.", "free_atoms_in_r²SCAN": {"Li": {"spin": 1, "highest_filled_level_eV": -3.26}, "Ar": {"spin": 0, "highest_filled_level_eV": -10.71}}, "energies_eV": [{"distance_Å": 0.05, "r²SCAN": 11049.1, "LDA": 11047.8, "PBE0": 11049.4, "ωB97M-V": 11050.4, "Hartree–Fock": 11052.6, "MP2": 11050.0, "CCSD(T)": 11049.8, "ZBL": 10867.9, "Kr–C": 11241.3, "Molière": 10697.9}, {"distance_Å": 0.07, "r²SCAN": 7056.4, "LDA": 7054.4, "PBE0": 7056.5, "ωB97M-V": 7057.9, "Hartree–Fock": 7059.8, "MP2": 7057.5, "CCSD(T)": 7057.1, "ZBL": 6870.5, "Kr–C": 7147.0, "Molière": 6798.0}, {"distance_Å": 0.1, "r²SCAN": 4207.7, "LDA": 4205.4, "PBE0": 4207.5, "ωB97M-V": 4208.7, "Hartree–Fock": 4210.9, "MP2": 4208.3, "CCSD(T)": 4208.3, "ZBL": 4066.1, "Kr–C": 4253.4, "Molière": 4055.7}, {"distance_Å": 0.125, "r²SCAN": 2972.7, "LDA": 2970.0, "PBE0": 2972.3, "ωB97M-V": 2972.9, "Hartree–Fock": 2975.6, "MP2": 2972.8, "CCSD(T)": 2972.7, "ZBL": 2858.0, "Kr–C": 3001.7, "Molière": 2868.2}, {"distance_Å": 0.15, "r²SCAN": 2211.2, "LDA": 2208.2, "PBE0": 2210.7, "ωB97M-V": 2211.2, "Hartree–Fock": 2214.2, "MP2": 2211.1, "CCSD(T)": 2211.1, "ZBL": 2107.4, "Kr–C": 2223.7, "Molière": 2128.0}, {"distance_Å": 0.2, "r²SCAN": 1360.4, "LDA": 1357.1, "PBE0": 1360.1, "ωB97M-V": 1360.5, "Hartree–Fock": 1364.0, "MP2": 1360.8, "CCSD(T)": 1360.9, "ZBL": 1256.7, "Kr–C": 1342.9, "Molière": 1288.5}, {"distance_Å": 0.25, "r²SCAN": 909.7, "LDA": 906.4, "PBE0": 909.5, "ωB97M-V": 909.9, "Hartree–Fock": 913.4, "MP2": 910.5, "CCSD(T)": 910.5, "ZBL": 811.5, "Kr–C": 881.7, "Molière": 850.4}, {"distance_Å": 0.3, "r²SCAN": 632.1, "LDA": 629.1, "PBE0": 631.9, "ωB97M-V": 632.2, "Hartree–Fock": 635.2, "MP2": 632.7, "CCSD(T)": 632.6, "ZBL": 552.3, "Kr–C": 611.4, "Molière": 595.5}, {"distance_Å": 0.35, "r²SCAN": 448.8, "LDA": 446.3, "PBE0": 448.6, "ωB97M-V": 448.8, "Hartree–Fock": 451.1, "MP2": 449.0, "CCSD(T)": 448.9, "ZBL": 390.5, "Kr–C": 440.6, "Molière": 435.6}, {"distance_Å": 0.4, "r²SCAN": 324.9, "LDA": 322.6, "PBE0": 324.7, "ωB97M-V": 324.7, "Hartree–Fock": 326.7, "MP2": 324.8, "CCSD(T)": 324.7, "ZBL": 284.3, "Kr–C": 326.6, "Molière": 329.4}, {"distance_Å": 0.45, "r²SCAN": 240.0, "LDA": 238.0, "PBE0": 239.8, "ωB97M-V": 239.9, "Hartree–Fock": 241.6, "MP2": 239.9, "CCSD(T)": 239.8, "ZBL": 212.0, "Kr–C": 247.6, "Molière": 255.5}, {"distance_Å": 0.5, "r²SCAN": 181.4, "LDA": 179.4, "PBE0": 181.2, "ωB97M-V": 181.2, "Hartree–Fock": 182.7, "MP2": 181.2, "CCSD(T)": 181.1, "ZBL": 161.2, "Kr–C": 191.0, "Molière": 202.3}, {"distance_Å": 0.6, "r²SCAN": 111.1, "LDA": 109.3, "PBE0": 110.9, "ωB97M-V": 111.0, "Hartree–Fock": 112.3, "MP2": 111.1, "CCSD(T)": 110.9, "ZBL": 97.77, "Kr–C": 118.6, "Molière": 132.5}, {"distance_Å": 0.7, "r²SCAN": 74.27, "LDA": 72.63, "PBE0": 74.05, "ωB97M-V": 74.14, "Hartree–Fock": 75.3, "MP2": 74.32, "CCSD(T)": 74.13, "ZBL": 62.3, "Kr–C": 77.0, "Molière": 90.54}, {"distance_Å": 0.8, "r²SCAN": 52.34, "LDA": 50.89, "PBE0": 52.15, "ωB97M-V": 52.25, "Hartree–Fock": 53.36, "MP2": 52.47, "CCSD(T)": 52.3, "ZBL": 41.22, "Kr–C": 51.72, "Molière": 63.61}, {"distance_Å": 0.9, "r²SCAN": 37.17, "LDA": 35.85, "PBE0": 36.98, "ωB97M-V": 37.09, "Hartree–Fock": 38.2, "MP2": 37.3, "CCSD(T)": 37.17, "ZBL": 28.08, "Kr–C": 35.72, "Molière": 45.58}, {"distance_Å": 1.0, "r²SCAN": 25.97, "LDA": 24.81, "PBE0": 25.79, "ωB97M-V": 25.9, "Hartree–Fock": 26.9, "MP2": 26.03, "CCSD(T)": 25.95, "ZBL": 19.58, "Kr–C": 25.24, "Molière": 33.14}, {"distance_Å": 1.1, "r²SCAN": 17.82, "LDA": 16.83, "PBE0": 17.65, "ωB97M-V": 17.76, "Hartree–Fock": 18.57, "MP2": 17.81, "CCSD(T)": 17.77, "ZBL": 13.91, "Kr–C": 18.18, "Molière": 24.37}, {"distance_Å": 1.2, "r²SCAN": 12.06, "LDA": 11.24, "PBE0": 11.92, "ωB97M-V": 12.02, "Hartree–Fock": 12.65, "MP2": 12.03, "CCSD(T)": 12.0, "ZBL": 10.04, "Kr–C": 13.29, "Molière": 18.08}, {"distance_Å": 1.3, "r²SCAN": 8.088, "LDA": 7.414, "PBE0": 7.979, "ωB97M-V": 8.078, "Hartree–Fock": 8.554, "MP2": 8.05, "CCSD(T)": 8.028, "ZBL": 7.35, "Kr–C": 9.852, "Molière": 13.51}, {"distance_Å": 1.4, "r²SCAN": 5.398, "LDA": 4.843, "PBE0": 5.315, "ωB97M-V": 5.411, "Hartree–Fock": 5.768, "MP2": 5.363, "CCSD(T)": 5.344, "ZBL": 5.444, "Kr–C": 7.382, "Molière": 10.16}, {"distance_Å": 1.5, "r²SCAN": 3.596, "LDA": 3.138, "PBE0": 3.534, "ωB97M-V": 3.628, "Hartree–Fock": 3.894, "MP2": 3.569, "CCSD(T)": 3.551, "ZBL": 4.077, "Kr–C": 5.581, "Molière": 7.678}, {"distance_Å": 1.6, "r²SCAN": 2.4, "LDA": 2.019, "PBE0": 2.355, "ωB97M-V": 2.445, "Hartree–Fock": 2.644, "MP2": 2.381, "CCSD(T)": 2.363, "ZBL": 3.083, "Kr–C": 4.253, "Molière": 5.83}, {"distance_Å": 1.8, "r²SCAN": 1.093, "LDA": 0.825, "PBE0": 1.072, "ωB97M-V": 1.155, "Hartree–Fock": 1.271, "MP2": 1.091, "CCSD(T)": 1.075, "ZBL": 1.811, "Kr–C": 2.515, "Molière": 3.399}, {"distance_Å": 2.0, "r²SCAN": 0.535, "LDA": 0.339, "PBE0": 0.529, "ωB97M-V": 0.603, "Hartree–Fock": 0.68, "MP2": 0.548, "CCSD(T)": 0.533, "ZBL": 1.099, "Kr–C": 1.516, "Molière": 2.007}, {"distance_Å": 2.2, "r²SCAN": 0.297, "LDA": 0.145, "PBE0": 0.299, "ωB97M-V": 0.363, "Hartree–Fock": 0.425, "MP2": 0.319, "CCSD(T)": 0.306, "ZBL": 0.686, "Kr–C": 0.926, "Molière": 1.197}, {"distance_Å": 2.4, "r²SCAN": 0.191, "LDA": 0.065, "PBE0": 0.195, "ωB97M-V": 0.25, "Hartree–Fock": 0.308, "MP2": 0.218, "CCSD(T)": 0.206, "ZBL": 0.439, "Kr–C": 0.572, "Molière": 0.719}, {"distance_Å": 2.6, "r²SCAN": 0.137, "LDA": 0.027, "PBE0": 0.14, "ωB97M-V": 0.184, "Hartree–Fock": 0.244, "MP2": 0.163, "CCSD(T)": 0.153, "ZBL": 0.288, "Kr–C": 0.357, "Molière": 0.436}, {"distance_Å": 2.8, "r²SCAN": 0.101, "LDA": 0.005, "PBE0": 0.104, "ωB97M-V": 0.139, "Hartree–Fock": 0.197, "MP2": 0.126, "CCSD(T)": 0.117, "ZBL": 0.192, "Kr–C": 0.224, "Molière": 0.265}, {"distance_Å": 3.0, "r²SCAN": 0.072, "LDA": -0.01, "PBE0": 0.076, "ωB97M-V": 0.105, "Hartree–Fock": 0.159, "MP2": 0.095, "CCSD(T)": 0.088, "ZBL": 0.13, "Kr–C": 0.141, "Molière": 0.162}, {"distance_Å": 3.25, "r²SCAN": 0.042, "LDA": -0.023, "PBE0": 0.049, "ωB97M-V": 0.074, "Hartree–Fock": 0.117, "MP2": 0.063, "CCSD(T)": 0.058, "ZBL": 0.081, "Kr–C": 0.08, "Molière": 0.089}], "closest_approach": {"about": "The turning point of a head-on collision with that energy in the centre-of-mass frame, by interpolating each method's energies.", "values": [{"energy_eV": 1, "distance_Å": {"r²SCAN": 1.824, "LDA": 1.757, "PBE0": 1.819, "ωB97M-V": 1.842, "Hartree–Fock": 1.872, "MP2": 1.824, "CCSD(T)": 1.82, "ZBL": 2.039, "Kr–C": 2.169, "Molière": 2.27}, "formulas'_errors_in_%_of_r²SCAN's_distance": {"ZBL": 11.8, "Kr–C": 18.9, "Molière": 24.5}, "of_the_methods_but_Hartree–Fock": {"spread_in_%_of_r²SCAN's_distance": 4.7, "against_ZBL": "all stop the atoms closer together"}}, {"energy_eV": 3, "distance_Å": {"r²SCAN": 1.545, "LDA": 1.51, "PBE0": 1.54, "ωB97M-V": 1.548, "Hartree–Fock": 1.567, "MP2": 1.543, "CCSD(T)": 1.541, "ZBL": 1.61, "Kr–C": 1.732, "Molière": 1.847}, "formulas'_errors_in_%_of_r²SCAN's_distance": {"ZBL": 4.2, "Kr–C": 12.1, "Molière": 19.6}, "of_the_methods_but_Hartree–Fock": {"spread_in_%_of_r²SCAN's_distance": 2.4, "against_ZBL": "all stop the atoms closer together"}}, {"energy_eV": 10, "distance_Å": {"r²SCAN": 1.247, "LDA": 1.228, "PBE0": 1.244, "ωB97M-V": 1.246, "Hartree–Fock": 1.26, "MP2": 1.246, "CCSD(T)": 1.246, "ZBL": 1.201, "Kr–C": 1.295, "Molière": 1.406}, "formulas'_errors_in_%_of_r²SCAN's_distance": {"ZBL": -3.7, "Kr–C": 3.8, "Molière": 12.7}, "of_the_methods_but_Hartree–Fock": {"spread_in_%_of_r²SCAN's_distance": 1.5, "against_ZBL": "all stop the atoms farther apart"}}, {"energy_eV": 30, "distance_Å": {"r²SCAN": 0.96, "LDA": 0.949, "PBE0": 0.959, "ωB97M-V": 0.96, "Hartree–Fock": 0.969, "MP2": 0.961, "CCSD(T)": 0.96, "ZBL": 0.882, "Kr–C": 0.95, "Molière": 1.032}, "formulas'_errors_in_%_of_r²SCAN's_distance": {"ZBL": -8.1, "Kr–C": -1.1, "Molière": 7.5}, "of_the_methods_but_Hartree–Fock": {"spread_in_%_of_r²SCAN's_distance": 1.3, "against_ZBL": "all stop the atoms farther apart"}}, {"energy_eV": 100, "distance_Å": {"r²SCAN": 0.625, "LDA": 0.62, "PBE0": 0.624, "ωB97M-V": 0.624, "Hartree–Fock": 0.627, "MP2": 0.625, "CCSD(T)": 0.624, "ZBL": 0.595, "Kr–C": 0.638, "Molière": 0.673}, "formulas'_errors_in_%_of_r²SCAN's_distance": {"ZBL": -4.7, "Kr–C": 2.2, "Molière": 7.8}, "of_the_methods_but_Hartree–Fock": {"spread_in_%_of_r²SCAN's_distance": 0.7, "against_ZBL": "all stop the atoms farther apart"}}, {"energy_eV": 300, "distance_Å": {"r²SCAN": 0.4128, "LDA": 0.4116, "PBE0": 0.4127, "ωB97M-V": 0.4128, "Hartree–Fock": 0.4138, "MP2": 0.4128, "CCSD(T)": 0.4127, "ZBL": 0.3912, "Kr–C": 0.415, "Molière": 0.4179}, "formulas'_errors_in_%_of_r²SCAN's_distance": {"ZBL": -5.2, "Kr–C": 0.5, "Molière": 1.2}, "of_the_methods_but_Hartree–Fock": {"spread_in_%_of_r²SCAN's_distance": 0.3, "against_ZBL": "all stop the atoms farther apart"}}, {"energy_eV": 1000, "distance_Å": {"r²SCAN": 0.2377, "LDA": 0.2372, "PBE0": 0.2376, "ωB97M-V": 0.2377, "Hartree–Fock": 0.2382, "MP2": 0.2378, "CCSD(T)": 0.2378, "ZBL": 0.2252, "Kr–C": 0.2342, "Molière": 0.2295}, "formulas'_errors_in_%_of_r²SCAN's_distance": {"ZBL": -5.2, "Kr–C": -1.5, "Molière": -3.4}, "of_the_methods_but_Hartree–Fock": {"spread_in_%_of_r²SCAN's_distance": 0.2, "against_ZBL": "all stop the atoms farther apart"}}, {"energy_eV": 3000, "distance_Å": {"r²SCAN": 0.1243, "LDA": 0.1242, "PBE0": 0.1243, "ωB97M-V": 0.1243, "Hartree–Fock": 0.1244, "MP2": 0.1243, "CCSD(T)": 0.1243, "ZBL": 0.1213, "Kr–C": 0.125, "Molière": 0.1215}, "formulas'_errors_in_%_of_r²SCAN's_distance": {"ZBL": -2.4, "Kr–C": 0.6, "Molière": -2.2}, "of_the_methods_but_Hartree–Fock": {"spread_in_%_of_r²SCAN's_distance": 0.1, "against_ZBL": "all stop the atoms farther apart"}}]}, "momentum_transfer_cross_section": {"about": "The classical scattering integral of 1 − cos θ over the impact area, at that energy in the centre-of-mass frame, by our own quadrature. A calculated curve counts only where it's positive, so the pair's attraction is left out. The nuclear stopping is the energy that the moving atom loses to one at rest, integrated over the impact area, and so is that area times half its loss in a head-on collision. It's for the elements' mean masses, and leaves out electronic stopping.", "values": [{"energy_eV": 100, "area_Å²": {"r²SCAN": 1.68, "LDA": 1.66, "PBE0": 1.68, "ωB97M-V": 1.68, "Hartree–Fock": 1.71, "MP2": 1.69, "CCSD(T)": 1.68, "ZBL": 1.46, "Kr–C": 1.68, "Molière": 1.94}, "formulas'_errors_in_%_of_r²SCAN's_area": {"ZBL": -13.6, "Kr–C": -0.1, "Molière": 15.0}, "nuclear_stopping": {"Li on Ar": {"energy_in_the_laboratory_eV": 117, "eV_Å²": {"r²SCAN": 49.9, "ZBL": 43.1}}, "Ar on Li": {"energy_in_the_laboratory_eV": 676, "eV_Å²": {"r²SCAN": 287.0, "ZBL": 248.0}}}}, {"energy_eV": 300, "area_Å²": {"r²SCAN": 0.738, "LDA": 0.731, "PBE0": 0.737, "ωB97M-V": 0.737, "Hartree–Fock": 0.742, "MP2": 0.738, "CCSD(T)": 0.737, "ZBL": 0.666, "Kr–C": 0.76, "Molière": 0.809}, "formulas'_errors_in_%_of_r²SCAN's_area": {"ZBL": -9.7, "Kr–C": 3.0, "Molière": 9.6}, "nuclear_stopping": {"Li on Ar": {"energy_in_the_laboratory_eV": 352, "eV_Å²": {"r²SCAN": 65.5, "ZBL": 59.2}}, "Ar on Li": {"energy_in_the_laboratory_eV": 2027, "eV_Å²": {"r²SCAN": 377.0, "ZBL": 341.0}}}}, {"energy_eV": 1000, "area_Å²": {"r²SCAN": 0.273, "LDA": 0.272, "PBE0": 0.273, "ωB97M-V": 0.273, "Hartree–Fock": 0.275, "MP2": 0.274, "CCSD(T)": 0.274, "ZBL": 0.243, "Kr–C": 0.268, "Molière": 0.264}, "formulas'_errors_in_%_of_r²SCAN's_area": {"ZBL": -11.1, "Kr–C": -1.9, "Molière": -3.4}, "nuclear_stopping": {"Li on Ar": {"energy_in_the_laboratory_eV": 1174, "eV_Å²": {"r²SCAN": 81.0, "ZBL": 72.0}}, "Ar on Li": {"energy_in_the_laboratory_eV": 6756, "eV_Å²": {"r²SCAN": 466.0, "ZBL": 414.0}}}}, {"energy_eV": 3000, "area_Å²": {"r²SCAN": 0.087, "LDA": 0.0868, "PBE0": 0.087, "ωB97M-V": 0.087, "Hartree–Fock": 0.0873, "MP2": 0.0871, "CCSD(T)": 0.0871, "ZBL": 0.0804, "Kr–C": 0.0864, "Molière": 0.0827}, "formulas'_errors_in_%_of_r²SCAN's_area": {"ZBL": -7.6, "Kr–C": -0.7, "Molière": -5.0}, "nuclear_stopping": {"Li on Ar": {"energy_in_the_laboratory_eV": 3521, "eV_Å²": {"r²SCAN": 77.3, "ZBL": 71.4}}, "Ar on Li": {"energy_in_the_laboratory_eV": 20269, "eV_Å²": {"r²SCAN": 445.0, "ZBL": 411.0}}}}]}, "electronic_states": {"about": "In r²SCAN. The screening is the energy as a share of the bare nuclei's repulsion. The spin is the excess of electrons with one spin over those with the other, or 2S. Where S² is well over S(S + 1), the determinant mixes several spin states, and its spin needn't be the true ground state's. Other methods' spins are given where their lowest configuration's differs. A dipole is positive if the second atom's end is. The next configuration's energy is over the lowest's, and is given only where one that was run lies within 1 eV. It has to differ in its numbers of σ, π, δ or φ electrons, or of doubly filled orbitals.", "values": [{"distance_Å": 0.05, "screening": 0.71, "electrons": "12 σ, 9 π", "spin": 3, "S²": 3.75, "highest_filled_level_eV": -2.27, "dipole_D": 1.26, "spin_in_other_methods": {"LDA": 1, "PBE0": 1, "ωB97M-V": 1, "Hartree–Fock": 1, "MP2": 1, "CCSD(T)": 1}, "next_configuration_eV": 0.04, "starts_tried": 18}, {"distance_Å": 0.07, "screening": 0.635, "electrons": "12 σ, 9 π", "spin": 3, "S²": 3.75, "highest_filled_level_eV": -2.4, "dipole_D": 1.89, "spin_in_other_methods": {"ωB97M-V": 1, "Hartree–Fock": 1, "MP2": 1, "CCSD(T)": 1}, "next_configuration_eV": 0.01, "starts_tried": 19}, {"distance_Å": 0.1, "screening": 0.541, "electrons": "12 σ, 9 π", "spin": 3, "S²": 3.75, "highest_filled_level_eV": -2.47, "dipole_D": 2.2, "next_configuration_eV": 0.29, "starts_tried": 19}, {"distance_Å": 0.125, "screening": 0.478, "electrons": "12 σ, 9 π", "spin": 3, "S²": 3.75, "highest_filled_level_eV": -2.62, "dipole_D": 2.18, "spin_in_other_methods": {"LDA": 1, "PBE0": 1, "ωB97M-V": 1, "MP2": 1, "CCSD(T)": 1}, "next_configuration_eV": 0.04, "starts_tried": 17}, {"distance_Å": 0.15, "screening": 0.427, "electrons": "13 σ, 8 π", "spin": 1, "S²": 0.75, "highest_filled_level_eV": -2.89, "dipole_D": 2.38, "starts_tried": 11}, {"distance_Å": 0.2, "screening": 0.35, "electrons": "13 σ, 8 π", "spin": 1, "S²": 0.75, "highest_filled_level_eV": -2.71, "dipole_D": 2.59, "starts_tried": 6}, {"distance_Å": 0.25, "screening": 0.292, "electrons": "13 σ, 8 π", "spin": 1, "S²": 0.75, "highest_filled_level_eV": -2.63, "dipole_D": 2.45, "starts_tried": 6}, {"distance_Å": 0.3, "screening": 0.244, "electrons": "13 σ, 8 π", "spin": 1, "S²": 0.75, "highest_filled_level_eV": -2.6, "dipole_D": 2.04, "next_configuration_eV": 0.96, "starts_tried": 6}, {"distance_Å": 0.35, "screening": 0.202, "electrons": "13 σ, 8 π", "spin": 1, "S²": 0.75, "highest_filled_level_eV": -2.58, "dipole_D": 1.63, "next_configuration_eV": 0.71, "starts_tried": 6}, {"distance_Å": 0.4, "screening": 0.167, "electrons": "13 σ, 8 π", "spin": 1, "S²": 0.75, "highest_filled_level_eV": -2.57, "dipole_D": 1.37, "next_configuration_eV": 0.56, "starts_tried": 6}, {"distance_Å": 0.45, "screening": 0.139, "electrons": "13 σ, 8 π", "spin": 1, "S²": 0.75, "highest_filled_level_eV": -2.58, "dipole_D": 1.32, "next_configuration_eV": 0.52, "starts_tried": 6}, {"distance_Å": 0.5, "screening": 0.117, "electrons": "13 σ, 8 π", "spin": 1, "S²": 0.75, "highest_filled_level_eV": -2.6, "dipole_D": 1.47, "next_configuration_eV": 0.59, "starts_tried": 6}, {"distance_Å": 0.6, "screening": 0.0857, "electrons": "13 σ, 8 π", "spin": 1, "S²": 0.75, "highest_filled_level_eV": -2.72, "dipole_D": 2.08, "starts_tried": 6}, {"distance_Å": 0.7, "screening": 0.0669, "electrons": "13 σ, 8 π", "spin": 1, "S²": 0.75, "highest_filled_level_eV": -3.08, "dipole_D": 2.4, "starts_tried": 6}, {"distance_Å": 0.8, "screening": 0.0538, "electrons": "13 σ, 8 π", "spin": 1, "S²": 0.75, "highest_filled_level_eV": -3.47, "dipole_D": 2.25, "starts_tried": 6}, {"distance_Å": 0.9, "screening": 0.043, "electrons": "13 σ, 8 π", "spin": 1, "S²": 0.75, "highest_filled_level_eV": -3.39, "dipole_D": 2.47, "starts_tried": 6}, {"distance_Å": 1.0, "screening": 0.0334, "electrons": "13 σ, 8 π", "spin": 1, "S²": 0.75, "highest_filled_level_eV": -3.17, "dipole_D": 2.82, "starts_tried": 6}, {"distance_Å": 1.1, "screening": 0.0252, "electrons": "13 σ, 8 π", "spin": 1, "S²": 0.75, "highest_filled_level_eV": -3.0, "dipole_D": 3.09, "starts_tried": 6}, {"distance_Å": 1.2, "screening": 0.0186, "electrons": "13 σ, 8 π", "spin": 1, "S²": 0.75, "highest_filled_level_eV": -2.89, "dipole_D": 3.29, "starts_tried": 6}, {"distance_Å": 1.3, "screening": 0.0135, "electrons": "13 σ, 8 π", "spin": 1, "S²": 0.75, "highest_filled_level_eV": -2.81, "dipole_D": 3.44, "starts_tried": 6}, {"distance_Å": 1.4, "screening": 0.00972, "electrons": "13 σ, 8 π", "spin": 1, "S²": 0.75, "highest_filled_level_eV": -2.76, "dipole_D": 3.57, "starts_tried": 6}, {"distance_Å": 1.5, "screening": 0.00694, "electrons": "13 σ, 8 π", "spin": 1, "S²": 0.75, "highest_filled_level_eV": -2.72, "dipole_D": 3.67, "starts_tried": 6}, {"distance_Å": 1.6, "screening": 0.00494, "electrons": "13 σ, 8 π", "spin": 1, "S²": 0.75, "highest_filled_level_eV": -2.7, "dipole_D": 3.74, "starts_tried": 6}, {"distance_Å": 1.8, "screening": 0.00253, "electrons": "13 σ, 8 π", "spin": 1, "S²": 0.75, "highest_filled_level_eV": -2.69, "dipole_D": 3.76, "starts_tried": 6}, {"distance_Å": 2.0, "screening": 0.00138, "electrons": "13 σ, 8 π", "spin": 1, "S²": 0.75, "highest_filled_level_eV": -2.71, "dipole_D": 3.64, "starts_tried": 6}, {"distance_Å": 2.2, "screening": 0.000842, "electrons": "13 σ, 8 π", "spin": 1, "S²": 0.75, "highest_filled_level_eV": -2.76, "dipole_D": 3.37, "starts_tried": 6}, {"distance_Å": 2.4, "screening": 0.000591, "electrons": "13 σ, 8 π", "spin": 1, "S²": 0.75, "highest_filled_level_eV": -2.83, "dipole_D": 2.98, "starts_tried": 6}, {"distance_Å": 2.6, "screening": 0.000457, "electrons": "13 σ, 8 π", "spin": 1, "S²": 0.75, "highest_filled_level_eV": -2.91, "dipole_D": 2.54, "starts_tried": 6}, {"distance_Å": 2.8, "screening": 0.000362, "electrons": "13 σ, 8 π", "spin": 1, "S²": 0.75, "highest_filled_level_eV": -2.98, "dipole_D": 2.05, "starts_tried": 6}, {"distance_Å": 3.0, "screening": 0.000278, "electrons": "13 σ, 8 π", "spin": 1, "S²": 0.75, "highest_filled_level_eV": -3.05, "dipole_D": 1.59, "starts_tried": 6}, {"distance_Å": 3.25, "screening": 0.000177, "electrons": "13 σ, 8 π", "spin": 1, "S²": 0.75, "highest_filled_level_eV": -3.12, "dipole_D": 1.07, "starts_tried": 6}]}, "convergence_with_the_basis": [{"distance_Å": 0.125, "r²SCAN_eV": {"double_zeta": 2979.1, "triple_zeta": 2972.7, "quadruple_zeta": 2971.6}, "triple_over_quadruple_in_%": 0.0}, {"distance_Å": 0.4, "r²SCAN_eV": {"double_zeta": 325.8, "triple_zeta": 324.9, "quadruple_zeta": 324.8}, "triple_over_quadruple_in_%": 0.0}, {"distance_Å": 1.0, "r²SCAN_eV": {"double_zeta": 26.29, "triple_zeta": 25.97, "quadruple_zeta": 25.95}, "triple_over_quadruple_in_%": 0.1}, {"distance_Å": 1.6, "r²SCAN_eV": {"double_zeta": 2.484, "triple_zeta": 2.4, "quadruple_zeta": 2.394}, "triple_over_quadruple_in_%": 0.2}], "against_VASP": {"about": "How close VASP's PAW files can come. These are other runs than those above: r²SCAN without spin and with Fermi smearing of 0.3 eV, for the pair and its atoms, so that both codes treat spin and occupations alike. The values are free energies. VASP had its PBE-made files, a cubic box of 11 Å and the stated cutoff. Its error is against PySCF with all electrons, and includes those of its frozen cores, its overlapping spheres, its cutoff and its box, and that of PySCF's basis. The box's reached 3.5% in tests with Cs, at 3 eV. VASP's error is given as a percentage only where the all-electron repulsion is over 3 eV. A null is a run that didn't converge or finish, as VASP's may not where its spheres overlap far.", "values": [{"distance_Å": 0.45, "all_electrons_eV": 239.9, "VASP_eV": {"Li and Ar at 400 eV": 130.0, "Li_sv and Ar at 500 eV": -186.4, "Li_AE_GW and Ar_GW at 900 eV": 247.0}, "error_in_%": {"Li and Ar at 400 eV": -45.8, "Li_sv and Ar at 500 eV": -177.7, "Li_AE_GW and Ar_GW at 900 eV": 3.0}}, {"distance_Å": 0.5, "all_electrons_eV": 181.2, "VASP_eV": {"Li and Ar at 400 eV": 111.7, "Li_sv and Ar at 500 eV": -220.3, "Li_AE_GW and Ar_GW at 900 eV": 189.6}, "error_in_%": {"Li and Ar at 400 eV": -38.3, "Li_sv and Ar at 500 eV": -221.5, "Li_AE_GW and Ar_GW at 900 eV": 4.6}}, {"distance_Å": 0.6, "all_electrons_eV": 111.1, "VASP_eV": {"Li and Ar at 400 eV": 88.06, "Li_sv and Ar at 500 eV": -210.0, "Li_AE_GW and Ar_GW at 900 eV": 115.1}, "error_in_%": {"Li and Ar at 400 eV": -20.7, "Li_sv and Ar at 500 eV": -289.0, "Li_AE_GW and Ar_GW at 900 eV": 3.6}}, {"distance_Å": 0.7, "all_electrons_eV": 74.39, "VASP_eV": {"Li and Ar at 400 eV": 71.79, "Li_sv and Ar at 500 eV": -142.8, "Li_AE_GW and Ar_GW at 900 eV": 74.7}, "error_in_%": {"Li and Ar at 400 eV": -3.5, "Li_sv and Ar at 500 eV": -292.0, "Li_AE_GW and Ar_GW at 900 eV": 0.4}}, {"distance_Å": 0.8, "all_electrons_eV": 52.53, "VASP_eV": {"Li and Ar at 400 eV": 54.54, "Li_sv and Ar at 500 eV": -68.58, "Li_AE_GW and Ar_GW at 900 eV": 52.3}, "error_in_%": {"Li and Ar at 400 eV": 3.8, "Li_sv and Ar at 500 eV": -230.5, "Li_AE_GW and Ar_GW at 900 eV": -0.4}}, {"distance_Å": 0.9, "all_electrons_eV": 37.32, "VASP_eV": {"Li and Ar at 400 eV": 38.64, "Li_sv and Ar at 500 eV": -16.62, "Li_AE_GW and Ar_GW at 900 eV": 37.25}, "error_in_%": {"Li and Ar at 400 eV": 3.6, "Li_sv and Ar at 500 eV": -144.5, "Li_AE_GW and Ar_GW at 900 eV": -0.2}}, {"distance_Å": 1.0, "all_electrons_eV": 26.07, "VASP_eV": {"Li and Ar at 400 eV": 26.83, "Li_sv and Ar at 500 eV": 6.517, "Li_AE_GW and Ar_GW at 900 eV": 26.13}, "error_in_%": {"Li and Ar at 400 eV": 3.0, "Li_sv and Ar at 500 eV": -75.0, "Li_AE_GW and Ar_GW at 900 eV": 0.2}}, {"distance_Å": 1.1, "all_electrons_eV": 17.87, "VASP_eV": {"Li and Ar at 400 eV": 18.43, "Li_sv and Ar at 500 eV": 12.21, "Li_AE_GW and Ar_GW at 900 eV": 18.03}, "error_in_%": {"Li and Ar at 400 eV": 3.1, "Li_sv and Ar at 500 eV": -31.7, "Li_AE_GW and Ar_GW at 900 eV": 0.9}}, {"distance_Å": 1.2, "all_electrons_eV": 12.09, "VASP_eV": {"Li and Ar at 400 eV": 12.55, "Li_sv and Ar at 500 eV": 11.12, "Li_AE_GW and Ar_GW at 900 eV": 12.25}, "error_in_%": {"Li and Ar at 400 eV": 3.8, "Li_sv and Ar at 500 eV": -8.0, "Li_AE_GW and Ar_GW at 900 eV": 1.3}}, {"distance_Å": 1.3, "all_electrons_eV": 8.098, "VASP_eV": {"Li and Ar at 400 eV": 8.468, "Li_sv and Ar at 500 eV": 8.098, "Li_AE_GW and Ar_GW at 900 eV": 8.204}, "error_in_%": {"Li and Ar at 400 eV": 4.6, "Li_sv and Ar at 500 eV": 0.0, "Li_AE_GW and Ar_GW at 900 eV": 1.3}}, {"distance_Å": 1.4, "all_electrons_eV": 5.397, "VASP_eV": {"Li and Ar at 400 eV": 5.662, "Li_sv and Ar at 500 eV": 5.574, "Li_AE_GW and Ar_GW at 900 eV": 5.445}, "error_in_%": {"Li and Ar at 400 eV": 4.9, "Li_sv and Ar at 500 eV": 3.3, "Li_AE_GW and Ar_GW at 900 eV": 0.9}}, {"distance_Å": 1.5, "all_electrons_eV": 3.588, "VASP_eV": {"Li and Ar at 400 eV": 3.761, "Li_sv and Ar at 500 eV": 3.71, "Li_AE_GW and Ar_GW at 900 eV": 3.604}, "error_in_%": {"Li and Ar at 400 eV": 4.8, "Li_sv and Ar at 500 eV": 3.4, "Li_AE_GW and Ar_GW at 900 eV": 0.5}}, {"distance_Å": 1.6, "all_electrons_eV": 2.386, "VASP_eV": {"Li and Ar at 400 eV": 2.489, "Li_sv and Ar at 500 eV": 2.431, "Li_AE_GW and Ar_GW at 900 eV": 2.389}}]}, "run_times": ["a free atom's levels in PySCF, in r²SCAN and then Hartree–Fock, to choose its frozen core, 2 runs (1 atoms): 3 s each on 16 vCPUs (AMD EPYC).", "all-electron runs of a free atom in PySCF: a search of its configurations in r²SCAN, and then LDA, PBE0, ωB97M-V, Hartree–Fock, MP2 and CCSD(T), 2 runs (1 atoms): 7 to 14 s each on 16 vCPUs (AMD EPYC).", "all-electron runs of the pair at each distance in PySCF: a search of its configurations in r²SCAN, and then LDA, PBE0, ωB97M-V, Hartree–Fock, MP2 and CCSD(T) (2 atoms): 673 s on 16 vCPUs (Intel Xeon).", "a search of the pair's configurations, in all-electron Hartree–Fock in PySCF (2 atoms): 22 s on 16 vCPUs (Intel Xeon).", "all-electron r²SCAN single points without spin in PySCF, of the pair and its atoms (2 atoms): 21 s on 16 vCPUs (AMD EPYC)."]}